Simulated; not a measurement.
{"material": "amorphous SiO₂/largely crystalline HfO₂ with an oxide layer of 75% Ga and 25% Eu", "family": "dipole layers between amorphous silica and largely crystalline hafnia", "design": {"dopant": "Eu", "codopant": "Ga", "share": 75}, "added_cations_1e14_per_cm2": {"Eu": 1.81, "Ga": 5.44}, "method": "Learned potentials made this structure. NEP89 quenched the two films, and PET-MAD relaxed them, and then, with every mass set to 25 u, melted the middle of the stack at 5000 K, held it at 3200 K for 4.5 ps, cooled it to 1400 K in 9 ps and then to 100 K, and relaxed it. r²SCAN in VASP at 420 eV (PAW, Γ point, dipole correction) then relaxed it for up to 12 steps, towards 0.12 eV/Å. Atoms tagged 0 stayed where the potentials put them, and those tagged 2 moved as one body. A threshold shift is the vacuum step of a blank, which is the same stack with a layer of HfO₂, less this stack's. The learned potential is poor for open 4f shells, so it melted Y in place of Eu, and only the DFT relaxation tells the two apart. There Eu is trivalent, with its 4f electrons held in the core, so their levels are left out of the gap. Our DFT code has no PAW file of Eu, Gd or Yb with 4f in the core, so VASP calculated these cells. The undoped ones are our DFT code's.", "check_against_measurements": "This method missed its check: for six elements, differences between mean shifts were 0.32 V off, where 0.25 was allowed and predicting no change gives 0.44. That supports a large change's direction, and not its size. The other quantities are unchecked. No measured shift was compared for Eu. No measured shift was compared for Ga.", "limits": "There is no silicon channel, gate metal or fixed charge, and the layer was put at the interface by hand. The potentials have no explicit long-range electrostatics. PET-MAD's energies favour large dipoles more than r²SCAN's do, so it probably exaggerates differences between layers. The slab's free faces can set its gap. The melt's height is fixed by an assumed volume for each oxide, which the added thickness mostly repeats.", "note": "This is one small glass. Its step scatters from glass to glass by 0.6 to 1.2 V, depending on the layer, so only the mean of many is a prediction. A state's shares are of its weight inside VASP's PAW spheres, and another division would give other shares.", "zero_of_the_shifts": "The blank only adds HfO₂ to HfO₂, which should shift nothing, yet its vacuum step lies 0.26 ± 0.05 V from that of the stack with no layer, for an unknown cause. So the zero of these shifts is unsure by about that much, and those from the blank were mostly more negative than the measured ones. This layer's mean shift is negative from the blank and positive from the stack with no layer, so the calculation doesn't show which way it moves a threshold.", "threshold_shift_of_all_cells_V": {"mean": -0.096, "standard_error": 0.076, "cells": 128, "mean_from_the_stack_with_no_layer": 0.169}, "r2SCAN": {"vacuum_step_hafnia_less_silica_eV": -1.414, "slab_gap_eV": 4.171, "highest_filled_state_shares": {"O": 0.89, "Si": 0.0, "Hf": 0.05, "Ga": 0.01, "Eu": 0.05}, "lowest_empty_state_shares": {"O": 0.4, "Si": 0.03, "Hf": 0.17, "Ga": 0.36, "Eu": 0.04}, "threshold_shift_V": -0.145, "largest_force_left_eV_per_angstrom": 0.117, "dopants": {"Eu": {"effective_coordination_number": 6.68, "oxygen_bond_angstrom": 2.369, "share_of_its_oxygens_on_Si": 0.25, "share_of_its_oxygens_on_Hf": 0.83}, "Ga": {"effective_coordination_number": 4.09, "oxygen_bond_angstrom": 1.881, "share_of_its_oxygens_on_Si": 0.43, "share_of_its_oxygens_on_Hf": 0.57}}, "Si_O_Si_bridges": 42, "oxygens_on_one_Si": 13, "O_O_bonds": 0}, "structure_from_the_learned_potentials": {"cell_angstrom": [10.5, 10.5, 29.0], "elements": "O O Si O O O O Si Si O O Si O O O Si O O Si Si Si O O Si O O O Si O O Si Si O O O O O Si Si O O O Si Si O O Si O O Si O O O O O O O O O Si O Si Si O O O O Si Si O O Si O Hf O Hf O Hf Hf O O Hf Hf O O O O Hf O O O O O O O Hf O Hf O Hf O Hf O O Hf O O Hf O O O Hf O Hf O O O O O Hf O O O Hf O O O O Hf Hf O Hf Hf Hf O O O Hf O O O O O Hf O O O Ga O O Ga O O Ga Eu Ga Ga Ga O O O O O Eu", "tags": "01110100010100111001001000001100110001001010111011101010000110101111011111221112112122221122211211111212211122222222111112111212122112122221122211111111111111111111", "positions_angstrom": [[2.293, 9.936, 7.343], [7.204, 2.428, 11.096], [6.648, 7.96, 11.908], [2.686, 5.422, 10.961], [10.026, 10.475, 7.548], [0.453, 5.989, 12.407], [7.614, 9.796, 6.24], [3.198, 8.731, 6.749], [0.568, 2.601, 8.816], [7.887, 8.488, 12.795], [9.346, 1.275, 5.451], [5.35, 10.038, 9.883], [1.461, 1.271, 8.824], [9.196, 4.045, 5.583], [8.031, 2.392, 18.11], [6.865, 5.474, 9.864], [9.284, 5.899, 14.743], [6.15, 9.936, 8.395], [1.002, 10.329, 8.243], [0.17, 9.112, 14.528], [3.392, 6.002, 7.625], [3.493, 7.612, 7.902], [10.126, 10.096, 13.335], [0.441, 7.893, 5.949], [5.853, 1.203, 6.433], [0.282, 7.858, 7.59], [1.754, 5.787, 7.692], [6.083, 5.442, 6.891], [6.897, 6.689, 10.935], [5.166, 0.971, 10.802], [0.398, 6.431, 8.4], [9.341, 2.633, 6.372], [8.286, 4.64, 10.202], [3.938, 2.979, 10.652], [2.081, 8.043, 5.677], [0.166, 2.857, 7.274], [4.703, 9.292, 6.267], [3.052, 4.216, 9.929], [6.062, 10.117, 6.779], [10.09, 9.16, 5.367], [4.742, 1.035, 13.752], [6.029, 2.026, 8.894], [1.742, 3.362, 14.432], [9.2, 10.286, 6.143], [1.128, 9.438, 9.619], [1.591, 3.668, 9.482], [2.384, 9.356, 10.654], [9.614, 5.577, 7.805], [6.407, 6.424, 15.392], [5.597, 7.723, 14.657], [9.72, 2.531, 9.734], [6.267, 6.156, 8.334], [0.659, 2.098, 14.463], [4.55, 5.86, 6.424], [3.812, 9.488, 9.833], [10.116, 6.56, 5.437], [7.469, 5.895, 6.117], [5.995, 3.833, 6.894], [8.076, 2.392, 7.352], [5.743, 2.652, 10.338], [6.172, 9.13, 10.912], [9.087, 5.544, 6.228], [8.668, 3.132, 10.851], [3.85, 4.76, 8.595], [2.175, 7.927, 11.421], [2.692, 3.028, 13.187], [5.794, 4.331, 10.233], [1.465, 6.475, 11.241], [6.465, 2.39, 7.376], [9.416, 2.795, 12.281], [0.461, 6.54, 9.965], [0.223, 6.086, 14.024], [1.511, 2.21, 18.273], [8.137, 0.852, 19.577], [4.637, 0.52, 21.623], [8.129, 1.782, 23.202], [4.25, 2.363, 18.561], [1.358, 6.304, 19.218], [2.899, 3.798, 17.875], [6.375, 2.933, 23.631], [5.51, 7.575, 13.048], [6.517, 8.636, 18.352], [9.876, 4.368, 22.1], [1.139, 10.187, 17.817], [4.637, 5.77, 21.618], [9.882, 0.492, 23.576], [1.126, 0.526, 21.619], [4.631, 7.03, 23.199], [9.896, 1.92, 19.752], [1.336, 9.843, 15.347], [9.885, 8.183, 23.629], [8.133, 8.498, 21.816], [4.634, 8.497, 21.811], [6.493, 9.876, 19.995], [9.543, 4.478, 19.932], [4.63, 1.782, 23.202], [3.382, 0.431, 16.282], [4.519, 6.237, 19.549], [8.038, 7.393, 17.578], [6.161, 3.188, 18.233], [5.126, 7.278, 17.795], [1.127, 1.783, 23.201], [8.011, 10.209, 17.811], [1.126, 3.25, 21.81], [1.129, 7.033, 23.196], [4.855, 9.773, 18.05], [3.007, 4.647, 19.878], [9.945, 3.336, 18.279], [6.386, 0.492, 23.574], [4.629, 3.244, 21.807], [2.879, 5.74, 23.561], [9.882, 9.62, 22.103], [8.125, 5.776, 21.619], [2.878, 4.363, 22.097], [8.127, 3.249, 21.811], [1.121, 5.773, 21.616], [8.347, 4.852, 17.536], [2.87, 10.362, 19.968], [6.303, 4.644, 19.661], [1.413, 1.148, 16.325], [1.24, 7.566, 17.655], [2.88, 8.18, 23.627], [8.202, 0.889, 14.6], [4.706, 0.612, 19.523], [9.926, 7.045, 19.462], [6.38, 5.741, 23.575], [9.856, 9.887, 19.887], [6.38, 8.182, 23.633], [3.632, 1.512, 12.257], [6.385, 9.616, 22.105], [8.137, 0.525, 21.621], [1.019, 0.658, 19.561], [8.199, 5.98, 19.414], [6.378, 4.367, 22.102], [6.528, 7.222, 19.811], [9.877, 2.934, 23.629], [2.88, 0.491, 23.57], [8.131, 7.03, 23.203], [2.878, 2.932, 23.627], [3.23, 5.809, 17.721], [6.354, 1.849, 19.808], [1.132, 8.5, 21.805], [9.876, 5.742, 23.571], [2.883, 9.616, 22.102], [4.125, 7.471, 15.36], [1.184, 4.87, 14.566], [2.438, 0.058, 11.756], [4.719, 6.02, 16.488], [4.975, 4.253, 16.934], [9.938, 1.758, 16.74], [4.971, 0.84, 15.517], [9.32, 8.915, 15.49], [0.745, 7.61, 14.288], [7.972, 9.535, 14.28], [2.997, 8.767, 17.102], [8.125, 1.192, 16.49], [9.685, 1.44, 13.476], [8.149, 6.114, 16.144], [6.259, 1.63, 16.517], [0.952, 4.675, 18.005], [6.268, 9.156, 15.139], [2.988, 7.41, 19.809], [2.42, 3.045, 15.918], [9.912, 8.681, 17.879]]}, "structure_after_r2SCAN": {"cell_angstrom": [10.5, 10.5, 29.0], "elements": "O O Si O O O O Si Si O O Si O O O Si O O Si Si Si O O Si O O O Si O O Si Si O O O O O Si Si O O O Si Si O O Si O O Si O O O O O O O O O Si O Si Si O O O O Si Si O O Si O Hf O Hf O Hf Hf O O Hf Hf O O O O Hf O O O O O O O Hf O Hf O Hf O Hf O O Hf O O Hf O O O Hf O Hf O O O O O Hf O O O Hf O O O O Hf Hf O Hf Hf Hf O O O Hf O O O O O Hf O O O Ga O O Ga O O Ga Eu Ga Ga Ga O O O O O Eu", "tags": "01110100010100111001001000001100110001001010111011101010000110101111011111221112112122221122211211111212211122222222111112111212122112122221122211111111111111111111", "positions_angstrom": [[2.293, 9.936, 7.343], [7.227, 2.459, 11.071], [6.727, 8.02, 11.795], [2.713, 5.453, 10.93], [10.026, 10.475, 7.548], [0.46, 6.016, 12.324], [7.614, 9.796, 6.24], [3.198, 8.731, 6.749], [0.568, 2.601, 8.816], [7.957, 8.492, 12.72], [9.346, 1.275, 5.451], [5.375, 10.083, 9.873], [1.461, 1.271, 8.824], [9.196, 4.045, 5.583], [8.098, 2.558, 17.905], [6.877, 5.498, 9.826], [9.313, 6.003, 14.602], [6.15, 9.936, 8.395], [1.002, 10.329, 8.243], [0.218, 9.223, 14.316], [3.392, 6.002, 7.625], [3.493, 7.612, 7.902], [10.178, 10.194, 13.112], [0.441, 7.893, 5.949], [5.853, 1.203, 6.433], [0.282, 7.858, 7.59], [1.754, 5.787, 7.692], [6.083, 5.442, 6.891], [6.955, 6.733, 10.856], [5.161, 1.006, 10.794], [0.398, 6.431, 8.4], [9.341, 2.633, 6.372], [8.296, 4.663, 10.118], [3.961, 3.004, 10.609], [2.081, 8.043, 5.677], [0.166, 2.857, 7.274], [4.703, 9.292, 6.267], [3.048, 4.227, 9.921], [6.062, 10.117, 6.779], [10.09, 9.16, 5.367], [4.787, 1.155, 13.633], [6.029, 2.026, 8.894], [1.796, 3.491, 14.264], [9.2, 10.286, 6.143], [1.155, 9.443, 9.614], [1.588, 3.67, 9.489], [2.41, 9.38, 10.65], [9.614, 5.577, 7.805], [6.415, 6.571, 15.176], [5.604, 7.87, 14.461], [9.71, 2.52, 9.7], [6.267, 6.156, 8.334], [0.736, 2.206, 14.284], [4.55, 5.86, 6.424], [3.853, 9.491, 9.853], [10.116, 6.56, 5.437], [7.469, 5.895, 6.117], [5.995, 3.833, 6.894], [8.076, 2.392, 7.352], [5.758, 2.682, 10.328], [6.308, 9.223, 10.833], [9.087, 5.544, 6.228], [8.675, 3.182, 10.79], [3.85, 4.76, 8.595], [2.219, 7.95, 11.412], [2.734, 3.169, 13.01], [5.812, 4.359, 10.234], [1.503, 6.512, 11.205], [6.465, 2.39, 7.376], [9.454, 2.946, 12.21], [0.484, 6.58, 9.948], [0.257, 6.186, 13.92], [1.576, 2.361, 18.062], [8.193, 1.015, 19.331], [4.686, 0.71, 21.353], [8.178, 1.972, 22.932], [4.312, 2.525, 18.329], [1.398, 6.43, 18.978], [2.954, 3.933, 17.658], [6.424, 3.123, 23.361], [5.511, 7.714, 12.862], [6.553, 8.801, 18.113], [9.924, 4.558, 21.83], [1.199, 10.336, 17.598], [4.685, 5.96, 21.348], [9.931, 0.681, 23.306], [1.174, 0.715, 21.349], [4.68, 7.219, 22.93], [9.951, 2.072, 19.51], [1.358, 9.985, 15.14], [9.933, 8.373, 23.359], [8.181, 8.688, 21.546], [4.683, 8.687, 21.541], [6.54, 10.039, 19.748], [9.586, 4.638, 19.691], [4.679, 1.972, 22.932], [3.404, 0.593, 16.092], [4.567, 6.399, 19.298], [8.025, 7.531, 17.354], [6.23, 3.352, 18.007], [5.136, 7.469, 17.555], [1.175, 1.973, 22.931], [8.024, 10.375, 17.571], [1.175, 3.439, 21.54], [1.177, 7.223, 22.926], [4.971, 10.002, 17.761], [3.051, 4.814, 19.64], [10.0, 3.486, 18.066], [6.434, 0.682, 23.304], [4.678, 3.434, 21.538], [2.927, 5.93, 23.292], [9.931, 9.81, 21.833], [8.174, 5.965, 21.349], [2.926, 4.553, 21.827], [8.175, 3.438, 21.542], [1.169, 5.963, 21.346], [8.351, 4.989, 17.341], [2.933, 10.524, 19.701], [6.348, 4.809, 19.441], [1.475, 1.279, 16.121], [1.277, 7.655, 17.416], [2.928, 8.37, 23.358], [8.259, 0.999, 14.409], [4.766, 0.785, 19.268], [9.954, 7.172, 19.214], [6.428, 5.93, 23.305], [9.898, 10.068, 19.649], [6.428, 8.372, 23.363], [3.624, 1.571, 12.186], [6.434, 9.805, 21.835], [8.186, 0.715, 21.351], [1.068, 0.818, 19.315], [8.227, 6.137, 19.182], [6.426, 4.557, 21.832], [6.554, 7.383, 19.567], [9.926, 3.124, 23.359], [2.928, 0.681, 23.3], [8.18, 7.22, 22.934], [2.927, 3.122, 23.357], [3.267, 5.939, 17.485], [6.41, 2.003, 19.55], [1.18, 8.69, 21.536], [9.924, 5.931, 23.302], [2.931, 9.806, 21.832], [4.128, 7.614, 15.13], [1.233, 4.988, 14.471], [2.445, 0.096, 11.734], [4.73, 6.163, 16.257], [5.036, 4.409, 16.734], [9.998, 1.909, 16.537], [5.027, 0.985, 15.4], [9.363, 9.032, 15.276], [0.787, 7.713, 14.129], [7.993, 9.653, 14.122], [3.058, 8.879, 16.908], [8.186, 1.365, 16.282], [9.761, 1.526, 13.304], [8.132, 6.245, 15.947], [6.331, 1.846, 16.315], [1.008, 4.807, 17.788], [6.287, 9.29, 14.968], [3.03, 7.562, 19.529], [2.493, 3.168, 15.732], [9.958, 8.829, 17.625]]}, "run_times": ["melt and quench of 2 cells with the learned potential PET-MAD, 64 runs (164 atoms): 3,142 to 5,667 s each on 4 vCPUs (AMD EPYC).", "r²SCAN relaxation in VASP, 128 runs (164 atoms): 1,102 to 7,473 s each on 16 vCPUs (AMD EPYC, Intel Xeon).", "HSE06 single point in VASP, 4 runs (164 atoms): 1,458 to 1,995 s each on 16 vCPUs (AMD EPYC, Intel Xeon)."]}